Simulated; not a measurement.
{"formula": "Zr4FeZn3", "space_group": "P4/mmm", "property": "Bader charges", "method": {"name": "r²SCAN, with Bader's analysis of the density", "program": "our DFT code", "known_error": "In our tests on over 100 crystals, our DFT code's and VASP's mean charges of an element differed by 0.01 e in the median, and by about 0.3 e at most, in perchlorates, where our DFT code's match a calculation with all the electrons."}, "notes": ["Sites are numbered by element in the order of the structure's list, and are given only where an element's atoms differ by 0.05 e or more.", "A Bader charge is not an oxidation state: in a salt it's usually smaller, and in an alloy it also counts how the atoms share the space.", "Our own script averages the atoms' charges, and gives any maximum of the density on a bond between two like atoms of a non-metal or metalloid to those atoms.", "Electrons between the atoms, as in an electride, count as an atom's unless the density has a maximum there.", "The remaining notes are on the crystal's structure and ground state.", "r²SCAN puts the magnetic metals Cr, Fe and Co too low in energy beside many of their compounds, so one that has been made can seem unstable, most of all where that element is among its competing phases.", "r²SCAN can give a metal moments that are too large, or that the real one lacks, and can choose the wrong order."], "caution": "The crystal's structure or ground state is in some doubt; see the notes after the results.", "structure": {"cell": {"a": 3.296, "c": 13.209}, "sites": [["Zr", "2g", 0, 0, 0.1162], ["Zr", "2g", 0, 0, 0.3727], ["Fe", "1c", 0.5, 0.5, 0], ["Zn", "1d", 0.5, 0.5, 0.5], ["Zn", "2h", 0.5, 0.5, 0.2456]], "relaxed_in": "r²SCAN", "starting_structure": "a calculated one from the Alexandria database"}, "values": {"mean_charges_e": {"Zr": 1.16, "Fe": -1.32, "Zn": -1.1}, "charges_of_unlike_sites_e": {"Zr1": 1.21, "Zr2": 1.11}, "mean_basin_volumes_Å3": {"Zr": 16.2, "Fe": 19.1, "Zn": 19.8}}, "ground_state": {"method": "r²SCAN", "program": "our DFT code", "energy_above_hull_meV_per_atom": 25, "magnetic_order": "antiferromagnetic", "kind_of_order_is_decided_in_this_method": false}, "notes_on_the_results": {"notes": ["The remaining notes are on the crystal's structure and ground state.", "The magnetic order is undecided, since the lowest states are too close to rank with confidence."]}, "run_times": {"this_property": ["Our DFT code, r²SCAN single point with Bader charges (16 atoms, 338 k-points, spin-polarised): 75 s on 16 vCPUs (AMD EPYC)."]}}